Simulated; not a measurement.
{"formula": "La3Ga2AlO9", "space_group": "P-3m1", "property": "point defect", "of": {"defect": "La vacancy", "site_is_one_of": [["La", "1a", 0, 0, 0], ["La", "2d", "1/3", "2/3", 0.3326]]}, "method": {"name": "r²SCAN supercell at one k-point, searched from several starting structures in PBEsol, corrected for its size, and set against HSE06's band edges", "program": "VASP 6.6.1, with our DFT code for the band edges and the permittivity, and pydefect 0.10.1 for the correction"}, "notes": ["Charges from +1 to −3 were calculated, in a supercell of 120 atoms whose images lie 10.9 Å apart. There, at one mean-value k-point, away from Γ, VASP relaxed twelve defect structures with PBEsol, and then, with r²SCAN, the best at each charge that the defect held. A relaxation stops, often at its first step in the second functional, once it is predicted to gain under 4 meV more in the first or 8 meV in the second, and that gain is counted. One that runs out of steps may have up to 50 meV left. The size correction (after Kumagai and Oba) uses a static permittivity of 55 to 56 by axis.", "The remaining notes are on the crystal's structure and ground state.", "The gap in r²SCAN is typically 20 to 30% too narrow, by our tests."], "caution": "Some of these results are doubtful; see the notes after them.", "values": {"stable_charges": null, "transition_levels": null, "formation_energy_with_fermi_level_at_valence_band_top_eV": null, "formation_energy_with_fermi_level_in_mid_gap_eV": null}, "structure": {"cell": {"a": 5.44, "c": 6.664}, "sites": [["La", "1a", 0, 0, 0], ["La", "2d", "1/3", "2/3", 0.3326], ["Ga", "2d", "1/3", "2/3", 0.8289], ["Al", "1b", 0, 0, 0.5], ["O", "3e", 0.5, 0, 0], ["O", "6i", 0.1635, 0.8365, 0.6626]], "relaxed_in": "r²SCAN", "starting_structure": "a calculated one from the Alexandria database"}, "ground_state": {"method": "r²SCAN", "program": "our DFT code", "energy_above_hull_meV_per_atom": 27, "magnetic_order": "none"}, "notes_on_the_results": {"notes": ["The band edges are HSE06's, by our DFT code, 4.8 eV apart. Aligned by the mean electrostatic potential, HSE06's valence-band top lies 0.73 eV below r²SCAN's, and its conduction-band bottom 0.12 eV above r²SCAN's, whose gap is 3.92 eV with the supercell's settings. Unless it is said below, a deep level stays put while those edges move, so its depth changes by that edge's shift.", "The defect's levels aren't settled, since at a charge of −1 and −3 the whole cell rearranged. Started from the same rearrangement, the perfect supercell falls by 4.57 eV in PBEsol, so at the search's rough settings the crystal itself isn't stable.", "These further numbers aren't settled. States at a charge of −1 and −3 aren't counted, since the whole cell rearranged. If they are counted, then by r²SCAN's own states, at −1 and −3, (−1/−3) lies 0.60 eV above the valence-band top. A rearranged cell's energy may include the 4.57 eV that the perfect supercell gains too. The formation energy in mid-gap is then −2.09 eV, under the conditions of growth that favour the defect most."], "on_the_method": {"known_error": "This sort of defect wasn't checked systematically, but donors' levels deeper than 0.1 eV were 0.4 eV from measured ones on average, and anion vacancies' 0.6 eV; formation energies were 0.5 eV off for Schottky and Frenkel pairs, nearly all in halides, and a like calculation of neutral oxygen vacancies was 0.8 eV off."}}, "run_times": {"this_property": ["Our DFT code, r²SCAN single point (15 atoms, 72 k-points): 12 s on 4 vCPUs (Intel Xeon).", "Our DFT code, HSE06 single point with band energies (15 atoms, 36 k-points, bands at 2 k-points): 62 s on 16 vCPUs (Intel Xeon).", "Our DFT code, r²SCAN single point with band energies (15 atoms, 135 k-points, bands at 4 k-points): 11 s on 4 vCPUs (Intel Xeon).", "Our DFT code, r²SCAN DFPT Γ-point phonons, permittivity and Born charges with their ground state (15 atoms, 72 k-points, further k-points of its own for the field's response): 26 s on 16 vCPUs (Intel Xeon).", "pydefect, finite-size charge corrections, 15 runs: 2 to 4 s each on 4 vCPUs, summing to 42 s.", "Its runs, timed or not, include those on the perfect crystal, and any on an element, but not those behind its hull of competing phases."]}}